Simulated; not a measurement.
{"formula": "Zr6Co5Cu", "space_group": "Immm", "property": "orbital make-up of the electronic states", "method": {"name": "r²SCAN, with Löwdin's projections of the states", "program": "our DFT code", "known_error": "In our tests on 61 crystals, our DFT code and VASP agreed within 0.05 eV on a centre and 1 point on a share nine times in ten, but another choice of orbitals often changes a share by 10 to 60% of itself, and typically moves a centre by 0.1 eV, or by 0.3 for an early metal's d and 0.7 for a metal's p."}, "notes": ["Our DFT code projects the states on free atoms' orbitals, made orthogonal by Löwdin's method, and our own script averages over energy, so counts and shares are approximate.", "A shell's centre is the mean energy of the middle 80% of its filled states, over all its element's atoms, and its marks are the means around their 10% and 90% points. Its count includes its share of the bonds, so a formally empty shell has one too.", "Energies are from the Fermi level, and states are counted down to −12 eV, or −17 for Zr 4d. A shell may have gaps between its marks, so its centre is a mean and needn't be a level. Weight in a distant band can pull a mark far out, and the centre too.", "Densities of states are of both spins, and are converged to about 5%, except beside narrow peaks and in dips. Those at the Fermi level are averaged over about 0.1 eV, so beside a steep edge they take in its tail.", "The rest of the states lies in shells that aren't named, such as most elements' outer s, or in no orbital, as between the atoms. Most metals' empty p shells aren't projected on, so their neighbours' counts and shares take in part of that weight.", "The remaining notes are on the crystal's structure and ground state.", "r²SCAN puts the magnetic metals Cr, Fe and Co too low in energy beside many of their compounds, so one that has been made can seem unstable, most of all where that element is among its competing phases.", "r²SCAN can give a metal moments that are too large, or that the real one lacks, and can choose the wrong order."], "values": {"filled_shells": {"Zr 4d": {"electrons_per_atom": 3.2, "centre_eV": -2.34, "lower_mark_eV": -4.3, "upper_mark_eV": -0.5}, "Co 3d": {"electrons_per_atom": 7.7, "centre_eV": -2.46, "lower_mark_eV": -3.8, "upper_mark_eV": -1.3}, "Cu 3d": {"electrons_per_atom": 9.6, "centre_eV": -3.48, "lower_mark_eV": -4.0, "upper_mark_eV": -2.4}}, "states_at_the_fermi_level_per_eV_per_atom": 0.55, "mean_states_per_eV_per_atom_in_ranges_from_the_fermi_level": {"−1.5 to 0 eV": 0.78, "−0.3 to 0 eV": 0.58, "0 to 0.3 eV": 0.65, "0 to 1.5 eV": 0.97}, "shares_at_the_fermi_level_percent": {"Zr 4d": 63, "Co 3d": 16, "Cu 3d": 2, "the rest": 19}, "states_at_the_fermi_level_per_eV_per_atom_of_its_element": {"Zr 4d": 0.7, "Co 3d": 0.21, "Cu 3d": 0.14}}, "structure": {"cell": {"a": 4.554, "b": 6.435, "c": 13.659}, "sites": [["Zr", "4g", 0, 0.2477, 0], ["Zr", "8l", 0, 0.2509, 0.3324], ["Co", "2b", 0, 0.5, 0.5], ["Co", "4i", 0, 0, 0.1665], ["Co", "4j", 0.5, 0, 0.3337], ["Cu", "2c", 0.5, 0.5, 0]], "relaxed_in": "r²SCAN", "starting_structure": "a guess, made by putting other elements into a known structure and scaling its cell"}, "ground_state": {"method": "r²SCAN", "program": "our DFT code", "energy_above_hull_meV_per_atom": 18, "magnetic_order": "ferromagnetic"}, "notes_on_the_results": {"notes": ["Within 1.5 eV of the Fermi level the density of states, per eV and atom and averaged over about 0.1 eV, is highest (2.04) at +1.30 eV. Within 1.5 eV of the Fermi level it is lowest (0.48) at +0.85 eV."]}, "run_times": {"this_property": ["Our DFT code, r²SCAN single point with density of states (12 atoms, 8×8×8 k-mesh, 15×15×15 k-mesh for the density of states, spin-polarised): 3.1 min on 16 vCPUs (Intel Xeon)."]}}